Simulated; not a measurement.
{"formula": "RbCuCl2", "space_group": "R-3m", "property": "effective masses", "method": {"name": "r²SCAN+rVV10 without spin–orbit coupling or phonons, as the bare bands' conductivity masses, averaged over each edge's carriers at 300 K", "program": "The DFT code and BoltzTraP2 26.3.1", "known_error": "We have no test on bands as narrow as its holes', whose masses depend strongly on the functional, and whose real carriers often hop as small polarons, while in our tests the electrons' masses of 12 semiconductors were 8% off HSE06's."}, "notes": ["A carrier's mass is the harmonic mean over directions.", "The distance to the next band is the least at one k-point, among the states within 0.1 eV of the edge.", "Spin–orbit coupling splits a degenerate valence top, and can make the holes' density-of-states mass lighter.", "Coordinates of k are in the reciprocal axes of the conventional cell.", "The remaining notes are on the crystal's structure and ground state.", "r²SCAN binds monovalent Cu in halides too weakly against divalent Cu and the metal, by 0.3 to 0.5 eV for each Cu atom in our tests against measurement. So it makes the real CuCl, CuBr and CuI unstable, and halides with less Cu too stable.", "r²SCAN+rVV10 puts Cu's and Ag's filled d levels too high, so such a compound's gap is typically 1 to 2 eV too narrow, and can close."], "caution": "Some of these results are doubtful; see the notes after them.", "structure": {"cell": {"a": 4.999, "c": 21.493}, "sites": [["Rb", "3a", 0, 0, 0], ["Cu", "3b", 0, 0, 0.5], ["Cl", "6c", 0, 0, 0.4029]], "relaxed_in": "r²SCAN+rVV10", "starting_structure": "a calculated one from the Alexandria database"}, "values": {"electron_mass_mₑ": 0.66, "electron_masses_by_direction_mₑ": {"in the ab plane": 0.8, "along c": 0.49}, "electron_density_of_states_mass_mₑ": 0.67, "effective_density_of_conduction_states_at_300_K_per_cm3": 1.4e+19, "conduction_bottom_at": "Γ", "distance_to_the_next_conduction_band_eV": 2.93, "hole_mass_mₑ": 16, "hole_masses_by_direction_mₑ": {"in the ab plane": 38, "along c": 7.5}, "hole_density_of_states_mass_mₑ": 21, "effective_density_of_valence_states_at_300_K_per_cm3": 2.4e+21, "valence_top_at": "zone-boundary point k = (0, 0, 1.5)", "distance_to_the_next_valence_band_eV": 0.0}, "ground_state": {"method": "r²SCAN+rVV10", "program": "dft", "energy_above_hull_meV_per_atom": 127, "magnetic_order": "none"}, "notes_on_the_results": {"notes": ["Two bands meet at the valence top, to within 5 meV.", "HSE06 puts the valence top at zone-boundary point k = (0.5, 0, 0.5), so the holes' masses may differ from these."]}, "run_times": {"this_property": ["r²SCAN+rVV10 single point with band energies, 3 runs (4 atoms, 108 k-points): from 6 s (bands at 67 k-points) to 10 s (bands at 42 k-points) on 4 vCPUs, summing to 24 s.", "r²SCAN+rVV10 single point with band energies, 2 runs (4 atoms, 108 k-points, bands at 320 k-points): 7 to 8 s each on 16 vCPUs (AMD EPYC).", "BoltzTraP2, band interpolation and Boltzmann transport (4 atoms, 6 bands, 254 irreducible k-points): 5 s on 4 vCPUs (Intel Xeon).", "Together these used 5.9 vCPU-minutes."]}}